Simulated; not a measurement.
{"formula": "KCuTcCl6", "space_group": "P-31c", "property": "magnetic ground state among collinear orders", "method": {"name": "r²SCAN+rVV10", "program": "dft", "known_error": "On insulators without a U in our tests, it told rightly whether a magnet has a net moment or is an antiferromagnet in 124 of 135, missed measured ordered moments by 0.4 μB on average, and gave an order to 9 of 22 that really have none. Its competing phases and elements may have used any of our builds. Put on one zero, their energies agreed within 0.13 meV per atom in nine of ten, but about one magnetic run in fifty ended in another state."}, "notes": ["The moments are spins alone, and a site's is that within a sphere whose radius is about 0.4 of its atom's shortest bond. That holds only a third to three quarters of a 4d or 5d ion's spin.", "r²SCAN binds monovalent Cu in halides too weakly against divalent Cu and the metal, by 0.3 to 0.5 eV for each Cu atom in our tests against measurement. So it makes the real CuCl, CuBr and CuI unstable, and halides with less Cu too stable.", "Without a U, the gap in r²SCAN+rVV10 of a compound with moments on an open d shell can be several times too narrow.", "The nearest spins form triangles, whose three spins can't all be opposed. So a non-collinear order, which this search leaves out, may be lower."], "caution": "Some of these results are doubtful; see the notes after them.", "values": {"magnetic_order": "antiferromagnetic", "kind_of_order_is_decided_in_this_method": true, "net_moment_μB_per_formula_unit": 0.0, "site_moments_μB": {"Cu": [0.15, -0.15], "Tc": [1.88, -1.88], "Cl": [0.04, -0.04]}, "list_of_orders": [{"order": "the ground state's order (spins opposed in 2/3 of the Tc–Tc pairs at 6.31 Å and 2/3 at 7.68 Å)", "energy_meV_per_magnetic_atom": -5.1}, {"order": "spins opposed in 2/3 of the Tc–Tc pairs at 6.31 Å and half at 7.68 Å", "energy_meV_per_magnetic_atom": -5.1}, {"order": "spins opposed in 2/3 of the Tc–Tc pairs at 6.31 Å and 1/3 at 7.68 Å", "energy_meV_per_magnetic_atom": -5.0}, {"order": "spins opposed in none of the Tc–Tc pairs at 6.31 Å and all at 7.68 Å", "energy_meV_per_magnetic_atom": -0.5}, {"order": "parallel spins", "energy_meV_per_magnetic_atom": 0}]}, "structure": {"cell": {"a": 6.317, "c": 13.496}, "sites": [["K", "2b", 0, 0, 0], ["Cu", "2c", "1/3", "2/3", 0.25], ["Tc", "2d", "2/3", "1/3", 0.25], ["Cl", "12i", 0.0143, 0.3724, 0.6497]], "relaxed_in": "r²SCAN+rVV10", "starting_structure": "a calculated one from the Alexandria database"}, "ground_state": {"method": "r²SCAN+rVV10", "program": "dft", "energy_above_hull_meV_per_atom": 60}, "notes_on_the_results": {"notes": ["By their coarse meshes of k-points, the list's energies can be several meV off.", "Spins are opposed in 2/3 of the Tc–Tc pairs at 6.32 Å and in 2/3 at 7.67 Å. The spins form alternating (110) layers, 3.2 Å apart. With its spins parallel, the net moment is 3.00 μB per formula unit, which counts the spin outside the spheres too.", "This is the lowest state found from seven collinear starts. The list's distances and energies, per Tc, are from rougher runs with fewer k-points, on the structure relaxed from parallel spins. With the two compared states relaxed and with the full k-points, this state lies 6.7 meV per Tc below parallel spins. The list leaves out further states, from −0.2 up.", "In its magnetic order, a distortion strains the crystal by up to 1.3% and shifts atoms by up to 0.08 Å, which is averaged out in the structure that is given."]}}